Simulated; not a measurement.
{"title": "HF splitting its H–F bond over AlF₂ and O, with a second HF as the proton's relay, on fluorinated α-Al₂O₃(0001), with 5.1 terminal F and 5.1 bridging F per nm²", "sort": "a cation's further halogenation", "process": "chemical etching, by neutral molecules or atoms in a vacuum, with no ions, light or solvent", "equation": "*AlF₂ + *O + HF(g) + HF(g) → *AlF₂–F + *O–H + HF(g)", "notation": "A star marks an atom that is bound to the rest of the solid, a dot a dangling bond, and (g) one molecule or atom in the gas. A cation is written with every halogen that touches it, shared ones included, and without its other anions, so that isn't its valence.", "surface": "fluorinated α-Al₂O₃(0001), with 5.1 terminal F and 5.1 bridging F per nm².", "molecules": ["HF, hydrogen fluoride"], "series": [{"series": "A molecule parts over two of the surface's atoms (the etchant: HF; the surface: fluorinated α-Al₂O₃(0001), with 5.1 terminal F and 5.1 bridging F per nm²; the site: 1; the cation's halogens: F₂; the atoms to which its halves are drawn: Al and O)", "what_changes": "the proton's relay", "here": "HF"}, {"series": "A molecule parts over two of the surface's atoms (the etchant: HF; the proton's relay: HF; the cation's halogens: F₂; the atoms to which its halves are drawn: a cation and O)", "what_changes": "the surface and its site", "here": "fluorinated α-Al₂O₃(0001), with 5.1 terminal F and 5.1 bridging F per nm²; site 1, Al and O"}], "method": {"slab": "The slab was cut from the bulk crystal, with 4 Al–O₃–Al layers, of which the lowest is held. Some of the top layer's O were each exchanged for two F, at places that were sought with the learned potential PET-MAD and ranked in r²SCAN+rVV10. Its back has the same ending, which is held too. For this record DFT relaxed all but the 42 held atoms of the slab's 154 (Al₅₆O₇₀F₂₈), in a periodic cell of 12.58 by 12.58 Å at 120° (1.37 nm²) that is 25 Å high. The cell's sides and the held atoms' places were set beforehand, with our DFT code, another plane-wave PAW code.", "dft": "Plane-wave PAW DFT in VASP 6.6.1, with a cutoff of 500 eV, the Γ point alone, Gaussian smearing of 0.01 eV and a dipole correction. Each gas is one molecule in a box, at the same cutoff. The PAW datasets are VASP's Al, F_GW_new, H_GW and O_GW_new, whose projectors are applied in real space on slabs. Structures were converged on r²SCAN+rVV10's own forces, to 0.03 eV/Å unless a doubt says otherwise, by our optimiser, in which a learned potential only chooses the next point. Each energy is then a single point from a fresh start, with its total moment held at a whole number. Where a closed shell on a slab had orbitals that polarise easily, or a narrow gap, a start with opposed moments was tried too, and a triplet if that won, if the gap was narrow or, in r²SCAN+rVV10, if one atom had filled and empty levels close together. A molecule with a small gap was tried at other total moments. Other methods began from r²SCAN+rVV10's moments, and on a slab kept an open shell's total. The lowest state is given, and that search can miss a lower one. The values in HSE06-D3(BJ), rev-vdW-DF2 and RPBE are such single points on r²SCAN+rVV10's structures, and not those methods' own minima or saddles. RPBE has no dispersion term, so can put a state that dispersion binds, as it does a large adsorbed molecule, far too high. The values on a finer k-mesh are single points on the same structures. Short launches in RPBE start each run, seed its spins, and print the charges of r²SCAN+rVV10's orbitals, which they then hold still. Their energies and forces, of which VASP can warn, aren't used. HSE06's exact exchange is on VASP's coarser grid (PRECFOCK = Fast), which by an estimate puts about 1% of such cases off by 0.02 to 0.05 eV, or over 10% of a small value.", "search": "Paths were searched with the potential PET-MAD (PET-MAD-S 1.6, learned from r²SCAN without spin), with D3(BJ) added. From 2 choices of reacting atoms it relaxed 178 poses with the bonds half made, tried to climb from 26 of them to saddles, and drove the bonds from 16 other starts, and found 20 paths, repeats included. 2 of the lowest paths were then tried in DFT. The record gives one that runs downhill from the gas if there is one, and otherwise the lowest, preferring those without side reactions. Each saddle has a negative curvature in DFT, and was followed down on both sides. A lower path, or another reaction altogether, may exist. Any barrier between the gas and the path's start wasn't searched for in DFT. Beside those counts, a second search from 40 new starts, with another learned potential, offered DFT two further paths. The lowest product was also sought by a second search, from new starts.", "zero_point_terms": "They are harmonic, from the vibrations of 11 atoms at and around the reacting bonds, with all the others held. DFT's are from central differences of 0.03 Å, which soften the turning of an X–H, so that a free H₂'s or HF's reads up to about 200i cm⁻¹. "}, "known_errors": ["This sort of step hasn't been checked against measurements. Where 17 saddles from the same search were set against experiments, mostly for small molecules on silicon and metals, r²SCAN+rVV10's energy from the gas was off by 0.38 eV on average (70% of their mean size), and too low in 16. These checks, and any counts of repeated searches, are from calculations in our DFT code, another code. The quickest 26 of 28 steps that were searched afresh in both codes had the same sort of outcome, though in one a search found only a part of the path. Their r²SCAN+rVV10 barriers and other energies differed by a mean 0.018 eV (under 2%), and by at most 0.05 eV but for two reaction energies (0.13 and 0.28 eV), whose searches probably found different products. The other 2 weren't compared.", "In a random 44 steps with a whole barrier, a harder search from another seed moved that by a mean 0.04 eV (3%), and lowered no highest saddle by over 0.05 eV, but in two it found only a barrier 0.3 or 0.5 eV (5 or 48%) higher. Of eight with a partial or stray path, it lowered one by 1.05 eV (75% of those barriers' mean). Of 11 with no barrier, it gave a saddle in one. ", "Energies are electronic ones, extrapolated to no smearing, with no zero-point, thermal or entropy terms and no spin–orbit coupling. They hold for this slab and coverage, and the slab's size wasn't varied for this case."], "doubts": ["Some of these results are doubtful; see the notes after them."], "reacting_bonds": {"mechanism_searched": "The molecule's F goes to Al. Its H goes to O. The proton goes by way of a second HF, which takes it and gives up one of its own.", "site_and_mechanism": "over two bonded atoms", "bonds_to_form": ["Al141–F155", "F157–H156", "O133–H158"], "bonds_to_break": ["F155–H156", "F157–H158"], "bonds_free_to_break_or_stay": ["Al141–O133"]}, "outcome": "Two saddles were found on the path. The step's largest rise is from the adsorbed complex to the products apart. The reacting atom loses a halogen on the way, so the path doesn't end in the named product. On its path the gas has already split at other atoms by the path's start, at -1.28 eV in r²SCAN+rVV10, and the way on to the named cation is uphill.", "values": [{"quantity": "barrier, for a later part of the step, on a path to another product", "definition": "The energy of saddle 2 less that of the adsorbed complex. It's the path's largest rise from a minimum to a later saddle. The path itself starts 0.37 eV above the latter, and no barrier between those two was calculated.", "eV": {"r²SCAN+rVV10": 0.66, "HSE06-D3(BJ)": 0.77, "rev-vdW-DF2": 0.65, "RPBE": 0.8, "r²SCAN+rVV10 on a finer k-mesh": 0.66}}, {"quantity": "saddle's energy from the gas, for a later part of the step, on a path to another product", "definition": "The energy of saddle 2 less that of the reactants apart. It's negative where the saddle lies below the gas's level.", "eV": {"r²SCAN+rVV10": -0.98, "HSE06-D3(BJ)": -0.62, "rev-vdW-DF2": -0.76, "RPBE": 0.11, "r²SCAN+rVV10 on a finer k-mesh": -0.99}}, {"quantity": "reverse barrier, for a part of the step, on a path to another product", "definition": "The energy of saddle 1 less that of intermediate 1. It's the largest such rise on the way back from the path's end. Another of the path's saddles or minima, which is less sure or has reacted further, would give 0.26 eV in RPBE.", "eV": {"r²SCAN+rVV10": 0.28, "HSE06-D3(BJ)": 0.24, "rev-vdW-DF2": 0.27, "RPBE": 0.17, "r²SCAN+rVV10 on a finer k-mesh": 0.28}}, {"quantity": "largest rise, with further reactions", "definition": "Each method's own largest rise from one state to a later one, between the reactants and the products, among the states that it calculated. In r²SCAN+rVV10 it's from the adsorbed complex to the products apart. In r²SCAN+rVV10 its surface after the step lies 0.34 eV above the lowest product found, so a better way to the gas may need up to that much less. It isn't that of the equation as written, since other bonds have changed too (in the surface after the step, F134–Al141 parted).", "eV": {"r²SCAN+rVV10": 1.19, "HSE06-D3(BJ)": 1.12, "rev-vdW-DF2": 1.11, "RPBE": 0.8, "r²SCAN+rVV10 on a finer k-mesh": 1.19}}, {"quantity": "adsorption energy", "definition": "The energy of the adsorbed complex less that of the reactants apart. It's negative where the gas binds, before it reacts. Only places near the reacting sites were searched.", "eV": {"r²SCAN+rVV10": -1.64, "HSE06-D3(BJ)": -1.4, "rev-vdW-DF2": -1.41, "RPBE": -0.69, "r²SCAN+rVV10 on a finer k-mesh": -1.65}}, {"quantity": "reaction energy, with further reactions", "definition": "The energy of the products apart less that of the reactants apart. It's negative where the step releases energy. The surface after was relaxed from this path's end, and may not be in its lowest form. It isn't that of the equation as written, since other bonds have changed too (in the surface after the step, F134–Al141 parted).", "eV": {"r²SCAN+rVV10": -0.45, "HSE06-D3(BJ)": -0.28, "rev-vdW-DF2": -0.29, "RPBE": 0.07, "r²SCAN+rVV10 on a finer k-mesh": -0.45}}, {"quantity": "reaction energy to the lowest product found", "definition": "The same equation's energy, to the lowest product of a separate search over sites and conformers, which a learned potential proposed and DFT relaxed. No path to that product was calculated. This case's series take this value. Its route or site: over two bonded atoms. In it O121 is bonded to H158, Al117 and Al106; Al141 is bonded to F148, F155, O133 and F134; F155 is bonded to Al141; H158 is bonded to O121.", "eV": {"r²SCAN+rVV10": -0.79, "HSE06-D3(BJ)": -0.66, "rev-vdW-DF2": -0.64, "RPBE": -0.28, "r²SCAN+rVV10 on a finer k-mesh": -0.79}, "agreement": "The slab's 3 methods with dispersion agree on the sign, and span 0.15 eV, or 19% of r²SCAN+rVV10's value. RPBE, without dispersion, has the same sign as r²SCAN+rVV10."}, {"quantity": "reaction energy before anything leaves, with further reactions", "definition": "The energy of the path's end less that of the reactants apart. It isn't that of the equation as written, since other bonds have changed too (in the path's end, F134–Al141 parted).", "eV": {"r²SCAN+rVV10": -1.11, "HSE06-D3(BJ)": -0.82, "rev-vdW-DF2": -0.86, "RPBE": -0.15, "r²SCAN+rVV10 on a finer k-mesh": -1.11}}, {"quantity": "desorption energy of what leaves, with further reactions", "definition": "The energy of the products apart less that of the path's end. It includes the surface's relaxation afterwards, and no barrier to it was searched for. In r²SCAN+rVV10 its surface after the step lies 0.34 eV above the lowest product found, so a better way to the gas may need up to that much less. It isn't that of the equation as written, since other bonds have changed too (in the surface after the step, F134–Al141 parted; in the path's end, F134–Al141 parted).", "eV": {"r²SCAN+rVV10": 0.66, "HSE06-D3(BJ)": 0.54, "rev-vdW-DF2": 0.56, "RPBE": 0.22, "r²SCAN+rVV10 on a finer k-mesh": 0.66}}], "notes": ["No rate is given, since the barrier or the vibrations that were calculated don't support one."], "states": {"about": "All of these are r²SCAN+rVV10's, unless a key names another method. An atom's number is its place in the cell, and a bonded neighbour is any atom within about 1.3 times the sum of the covalent radii, which at a saddle can be a mere contact. Energies count from the surface before the step, with any arriving gas far away. An imaginary wavenumber is from DFT's curvature along a direction that the optimiser's model gave, so its size is roughly a lower limit. Stiff vibrations are the harmonic ones above 1300 cm⁻¹, of the atoms around the reacting bonds alone. A slab's gap and edges are those of the whole thin slab at its k-points, surface states and underside included, so they aren't the material's own. Where a molecule has no bound empty level, its LUMO is a state of its box. The dipole is the whole cell's, and is positive where its positive end is on top. Bader's charges are from VASP's smooth valence density, in basins that critic2 found, and in tests lay up to 0.23 e from those of our DFT code (about 6% of Si's, and 10% of H's). ", "in_order": [{"state": "the surface before the step", "is": "a minimum", "lengths_Å": {"Al141–O133": 1.75}, "bonded_neighbours_Å": {"O133": "Al141 1.75, Al119 1.78, Al111 1.88", "Al141": "F148 1.63, F134 1.87, O133 1.75, O121 1.75"}, "bader_charges_e": {"O133": -1.64, "Al141": 2.5}, "gap_eV": {"r²SCAN+rVV10": 6.53, "HSE06-D3(BJ)": 7.61}, "band_edges_from_the_vacuum_eV": {"r²SCAN+rVV10": {"highest_filled": -10.28, "lowest_empty": -3.75}, "HSE06-D3(BJ)": {"highest_filled": -11.19, "lowest_empty": -3.59}}, "dipole_e_Å": -0.01}, {"state": "the first arriving gas", "is": "a molecule of HF", "lengths_Å": {"F155–H156": 0.92}, "stiff_vibrations_per_cm": [4055], "bonded_neighbours_Å": {"F155": "H156 0.92", "H156": "F155 0.92"}, "bader_charges_e": {"F155": -0.77, "H156": 0.77}, "homo_lumo_gap_eV": {"r²SCAN+rVV10": 9.72, "HSE06-D3(BJ)": 10.73}}, {"state": "the second arriving gas", "is": "a molecule of HF", "lengths_Å": {"F157–H158": 0.92}, "stiff_vibrations_per_cm": [4055], "bonded_neighbours_Å": {"F157": "H158 0.92", "H158": "F157 0.92"}, "bader_charges_e": {"F157": -0.77, "H158": 0.77}, "homo_lumo_gap_eV": {"r²SCAN+rVV10": 9.72, "HSE06-D3(BJ)": 10.73}}, {"state": "the adsorbed complex", "is": "a minimum off the path, the lowest that was found with the gas whole, which may lie at another site", "energy_eV": -1.64, "lengths_Å": {"F157–H156": 1.32, "F155–H156": 1.02, "F157–H158": 0.97, "F155–Al141": 1.85, "H158–F150": 1.48}, "stiff_vibrations_per_cm": [2308, 3111], "bonded_neighbours_Å": {"Al141": "F148 1.65, F155 1.85, F134 2.28, O133 1.77, O121 1.78", "F150": "Al145 1.68", "F155": "H156 1.02, Al141 1.85", "H156": "F155 1.02", "F157": "H158 0.97", "H158": "F157 0.97"}, "bader_charges_e": {"Al141": 2.51, "F150": -0.83, "F155": -0.82, "H156": 0.78, "F157": -0.76, "H158": 0.79, "sum over the atoms from the gas": -0.01}, "gap_eV": {"r²SCAN+rVV10": 6.48, "HSE06-D3(BJ)": 7.56}, "dipole_e_Å": 0.49, "other_bonds_since_the_reactants": "F134–Al141 parted"}, {"state": "the path's start", "is": "a minimum", "energy_eV": -1.28, "lengths_Å": {"Al141–F155": 3.14, "F157–H156": 1.37, "O133–H158": 1.03, "F155–H156": 0.99, "F157–H158": 2.83, "Al141–O133": 1.83}, "other_bonds_since_the_reactants": "Al144–F157 formed, and F137–Al144 parted"}, {"state": "saddle 1", "is": "a saddle", "energy_eV": -1.07, "lengths_Å": {"Al141–F155": 3.04, "F157–H156": 1.7, "O133–H158": 0.99, "F155–H156": 0.94, "F157–H158": 2.24, "Al141–O133": 1.85}, "angles_deg": {"H156–F155–Al141": 127, "O133–Al141–F155": 59, "F155–H156–F157": 137, "H158–F157–H156": 61, "F157–H158–O133": 152, "Al141–O133–H158": 105}, "stiff_vibrations_per_cm": [3402, 3614], "bonded_neighbours_Å": {"O133": "H158 0.99, Al141 1.85, Al119 1.88, Al111 2.22", "Al141": "F148 1.62, F134 1.82, O121 1.72, O133 1.85", "F155": "H156 0.94", "H156": "F155 0.94", "F157": "Al144 1.69", "H158": "O133 0.99"}, "bader_charges_e": {"O133": -1.55, "Al141": 2.5, "F155": -0.8, "H156": 0.8, "F157": -0.84, "H158": 0.7}, "gap_eV": {"r²SCAN+rVV10": 6.28, "HSE06-D3(BJ)": 7.39}, "dipole_e_Å": 0.03, "other_bonds_since_the_reactants": "Al144–F157 formed, and F137–Al144 parted"}, {"state": "intermediate 1", "is": "a minimum", "energy_eV": -1.35, "lengths_Å": {"Al141–F155": 2.05, "F157–H156": 3.65, "O133–H158": 1.02, "F155–H156": 0.94, "F157–H158": 1.6, "Al141–O133": 1.85}, "stiff_vibrations_per_cm": [2830, 3813], "bonded_neighbours_Å": {"O133": "H158 1.02, Al141 1.85, Al119 1.88, Al111 2.22", "Al141": "F148 1.65, F134 1.93, F155 2.05, O121 1.74, O133 1.85", "F155": "H156 0.94, Al141 2.05", "H156": "F155 0.94", "F157": "Al144 1.71", "H158": "O133 1.02"}, "bader_charges_e": {"O133": -1.55, "Al141": 2.52, "F155": -0.81, "H156": 0.82, "F157": -0.83, "H158": 0.7}, "gap_eV": {"r²SCAN+rVV10": 6.25, "HSE06-D3(BJ)": 7.35}, "dipole_e_Å": 0.47, "other_bonds_since_the_reactants": "Al144–F157 formed, and F137–Al144 parted"}, {"state": "saddle 2", "is": "a saddle", "energy_eV": -0.98, "lengths_Å": {"Al141–F155": 1.77, "F157–H156": 1.1, "O133–H158": 0.99, "F155–H156": 1.24, "F157–H158": 1.66, "Al141–O133": 1.92}, "angles_deg": {"H156–F155–Al141": 117, "O133–Al141–F155": 85, "F155–H156–F157": 160, "H158–F157–H156": 79, "F157–H158–O133": 152, "Al141–O133–H158": 99}, "stiff_vibrations_per_cm": [1320, 1644, 3367], "bonded_neighbours_Å": {"O133": "H158 0.99, Al119 1.89, Al141 1.92, Al111 2.08", "Al141": "F148 1.63, F155 1.77, O121 1.74, O133 1.92", "F155": "H156 1.24, Al141 1.77", "H156": "F157 1.10, F155 1.24", "F157": "H156 1.10, Al144 1.99", "H158": "O133 0.99"}, "bader_charges_e": {"O133": -1.54, "Al141": 2.51, "F155": -0.81, "H156": 0.76, "F157": -0.81, "H158": 0.68}, "gap_eV": {"r²SCAN+rVV10": 6.25, "HSE06-D3(BJ)": 7.37}, "dipole_e_Å": 0.19, "other_bonds_since_the_reactants": "Al144–F157 formed, and F134–Al141 parted"}, {"state": "the path's end", "is": "a minimum", "energy_eV": -1.11, "lengths_Å": {"Al141–F155": 1.68, "F157–H156": 0.94, "O133–H158": 1.0, "F155–H156": 1.86, "F157–H158": 1.62, "Al141–O133": 1.99}, "stiff_vibrations_per_cm": [3179, 3651], "bonded_neighbours_Å": {"O133": "H158 1.00, Al119 1.87, Al141 1.99, Al111 2.11", "Al141": "F148 1.64, F155 1.68, O121 1.74, O133 1.99", "F155": "Al141 1.68", "H156": "F157 0.94", "F157": "H156 0.94", "H158": "O133 1.00"}, "bader_charges_e": {"O133": -1.56, "Al141": 2.5, "F155": -0.84, "H156": 0.8, "F157": -0.78, "H158": 0.69}, "gap_eV": {"r²SCAN+rVV10": 6.47, "HSE06-D3(BJ)": 7.55}, "dipole_e_Å": 0.13, "other_bonds_since_the_reactants": "F134–Al141 parted"}, {"state": "the surface after the step", "is": "a minimum", "lengths_Å": {"Al141–F155": 1.65, "O133–H158": 0.98, "Al141–O133": 1.99}, "stiff_vibrations_per_cm": [3594], "bonded_neighbours_Å": {"O133": "H158 0.98, Al119 1.88, Al141 1.99, Al111 2.21", "Al141": "F148 1.64, F155 1.65, O121 1.75, O133 1.99", "F155": "Al141 1.65", "H158": "O133 0.98"}, "bader_charges_e": {"O133": -1.51, "Al141": 2.5, "F155": -0.84, "H158": 0.67}, "gap_eV": {"r²SCAN+rVV10": 6.44, "HSE06-D3(BJ)": 7.52}, "band_edges_from_the_vacuum_eV": {"r²SCAN+rVV10": {"highest_filled": -10.23, "lowest_empty": -3.79}, "HSE06-D3(BJ)": {"highest_filled": -11.15, "lowest_empty": -3.62}}, "dipole_e_Å": -0.03, "other_bonds_since_the_reactants": "F134–Al141 parted"}, {"state": "the leaving gas", "is": "a molecule of HF", "lengths_Å": {"F157–H156": 0.92}, "stiff_vibrations_per_cm": [4055], "bonded_neighbours_Å": {"H156": "F157 0.92", "F157": "H156 0.92"}, "bader_charges_e": {"H156": 0.76, "F157": -0.76}, "homo_lumo_gap_eV": {"r²SCAN+rVV10": 9.72, "HSE06-D3(BJ)": 10.73}}]}, "structures": {"about": "Positions in Å of the reacting groups and the atoms that hold them, with the vacuum along +z. The minima and saddles are r²SCAN+rVV10's. The slab is periodic in its plane, so two bonded atoms may be printed a cell apart.", "the path's start": "Al111 6.20 3.71 13.50; Al119 7.94 1.53 13.94; O121 10.52 3.53 14.73; O133 7.74 3.07 14.97; F134 8.66 5.67 14.80; Al141 9.14 4.10 15.57; Al144 5.41 0.27 15.89; F148 9.12 4.37 17.17; F155 6.48 3.37 17.06; H156 5.81 2.65 17.16; F157 5.02 1.56 16.91; H158 7.14 3.07 15.81", "saddle 1": "Al111 6.19 3.70 13.50; Al119 7.96 1.50 13.90; O121 10.50 3.53 14.75; O133 7.72 3.03 14.97; F134 8.65 5.66 14.78; Al141 9.10 4.09 15.60; Al144 5.46 0.34 15.87; F148 8.98 4.48 17.16; F155 7.96 1.87 17.32; H156 7.06 1.75 17.58; F157 5.54 1.73 16.83; H158 7.25 2.74 15.79", "saddle 2": "Al111 6.26 3.72 13.46; Al119 7.99 1.53 13.83; O121 10.49 3.48 14.80; O133 7.69 3.11 14.83; F134 8.67 5.77 14.66; Al141 9.17 3.68 15.91; Al144 5.46 0.68 15.71; F148 9.06 4.91 16.99; F155 8.73 2.32 16.95; H156 7.53 2.02 17.02; F157 6.46 2.01 16.80; H158 7.03 2.93 15.54", "the path's end": "Al111 6.29 3.73 13.48; Al119 7.99 1.55 13.89; O121 10.53 3.50 14.77; O133 7.72 3.10 14.89; F134 8.67 5.79 14.64; Al141 9.29 3.67 15.98; Al144 5.33 0.82 15.51; F148 9.22 5.01 16.92; F155 9.08 2.34 16.98; H156 7.41 2.76 17.68; F157 6.72 3.24 17.25; H158 7.16 3.04 15.71"}, "notes_on_the_results": {"doubts": ["At the path's start F157–H158 parted already. No saddle was located for that, and one may lie higher.", "By the path's end, F134–Al141 parted too. The equation doesn't show that, and the energies include it.", "One of the potential's lowest adsorbed complexes reacted as DFT relaxed it, by this step or another, so there may be a way with no barrier.", "By the path's start F153 has already moved by over 1 Å, with F137–Al144 parted. No saddle was located for that, and one may lie higher."]}, "run_times": ["search for the step's paths with the learned potential PET-MAD and D3(BJ) (158 atoms): 6,081 s on 16 vCPUs (AMD EPYC).", "starts for a second search with the learned potential PET-MAD and D3(BJ) (158 atoms): 588 s on 8 vCPUs (AMD EPYC).", "searches for saddles and their ends with a learned potential, and not DFT (158 atoms): 225 s on one shared H100.", "single points on a second search's paths with the learned potential PET-MAD and D3(BJ) (158 atoms): 319 s on 4 vCPUs (AMD EPYC).", "r²SCAN+rVV10 relaxation in VASP, with the learned potential PET-MAD choosing the steps, 11 runs (154 to 158 atoms): 1,204 to 4,278 s each on 32 vCPUs (AMD EPYC, Intel Xeon).", "r²SCAN+rVV10 single point in VASP, after a rough start in RPBE, 24 runs (154 to 158 atoms): 274 to 1,171 s each on 32 vCPUs (AMD EPYC, Intel Xeon).", "r²SCAN+rVV10 relaxation of a molecule in VASP, with the learned potential PET-MAD choosing the steps, 2 runs (2 atoms): 112 to 158 s each on 8 vCPUs (AMD EPYC, Intel Xeon).", "r²SCAN+rVV10 single point of a molecule in VASP, after a rough start in RPBE, 4 runs (2 atoms): 31 to 94 s each on 8 vCPUs (AMD EPYC).", "r²SCAN+rVV10 search for saddles and their ends in VASP, with the learned potential PET-MAD choosing the steps (158 atoms): 41,350 s on 32 vCPUs (AMD EPYC).", "search for the lowest product with the learned potential PET-MAD and D3(BJ), 2 runs (156 to 158 atoms): 396 to 437 s each on 16 vCPUs (AMD EPYC, Intel Xeon).", "first guesses at the step's saddles with the learned potential PET-MAD and D3(BJ) (156 atoms): 298 s on 16 vCPUs (Intel Xeon).", "relaxations with a learned potential, and not DFT (156 atoms): 47 s on one shared H100.", "checks of the proposed structures with the learned potential PET-MAD and D3(BJ) (156 atoms): 20 s on 8 vCPUs (AMD EPYC).", "rev-vdW-DF2 single point in VASP, after a rough start in RPBE, 8 runs (154 to 158 atoms): 254 to 431 s each on 16 vCPUs (AMD EPYC, Intel Xeon).", "RPBE single point in VASP, after a rough start in RPBE, 8 runs (154 to 158 atoms): 241 to 348 s each on 16 vCPUs (AMD EPYC, Intel Xeon).", "HSE06-D3(BJ) single point in VASP, after a rough start in RPBE, 8 runs (154 to 158 atoms): 485 to 846 s each on 32 vCPUs (AMD EPYC).", "rev-vdW-DF2 single point of a molecule in VASP, after a rough start in RPBE, 2 runs (2 atoms): 34 s each on 8 vCPUs (AMD EPYC).", "RPBE single point of a molecule in VASP, after a rough start in RPBE, 2 runs (2 atoms): 19 to 20 s each on 8 vCPUs (AMD EPYC).", "HSE06-D3(BJ) single point of a molecule in VASP, after a rough start in RPBE, 2 runs (2 atoms): 25 to 30 s each on 8 vCPUs (AMD EPYC).", "r²SCAN+rVV10 force constants by finite differences in VASP, 7 runs (154 to 158 atoms): 3,514 to 15,157 s each on 32 vCPUs (AMD EPYC, Intel Xeon).", "r²SCAN+rVV10 force constants by finite differences in VASP, 2 runs (2 atoms): 250 to 263 s each on 8 vCPUs (AMD EPYC)."]}